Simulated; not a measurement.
{"formula": "CoSi2", "space_group": "Fm-3m", "property": "sound speeds, the Debye temperature, and rough estimates of the thermal conductivity", "method": {"name": "Christoffel's equation for sound, starting from the crystal as relaxed in rev-vdW-DF2", "program": "VASP 6.6.1", "run_in": "rev-vdW-DF2", "by_quantity": ["Debye temperature, longitudinal speed of sound, transverse speed of sound: rev-vdW-DF2, from the elastic constants"], "in_general": "The elastic constants, from strained cells in the ground state's own method, give the speeds and the Debye temperature. Cahill's model gives the conductivity of a glass, and Slack's formula a rough one for the crystal, with no scattering calculated and the anharmonicity guessed from Poisson's ratio. In our test on 51 measured crystals, with r²SCAN's elastic constants, Slack's was typically off by a factor of 2.6, either way. The ground state's own program gives the stresses. Our own scripts fit the elastic constants to them, and apply the published formulas."}, "values": {"longitudinal_sound_speed_of_a_polycrystal_in_km/s": 7.39, "shear_sound_speed_of_a_polycrystal_in_km/s": 3.69, "Debye_mean_of_the_sound_speeds_in_km/s": 4.11, "highest_sound_speed_in_any_direction_in_km/s": 7.75, "lowest_sound_speed_in_any_direction_in_km/s": 3.04, "acoustic_impedance_of_a_polycrystal_in_MRayl": 37.0, "Debye_temperature_from_the_elastic_constants_in_K": 524, "least_lattice_thermal_conductivity_at_300_K_by_Cahill's_model_in_W/(m_K)": 1.2, "lattice_thermal_conductivity_at_300_K_by_Slack's_formula_in_W/(m_K)": null}, "structure": {"cell": {"a": 5.347}, "sites": [["Co", "4a", 0, 0, 0], ["Si", "8c", 0.25, 0.25, 0.25]], "relaxed_in": "rev-vdW-DF2", "starting_structure": "a measured one from the Crystallography Open Database"}, "notes_on_the_results": {"notes": ["Sound, from the elastic constants by VASP's rev-vdW-DF2: in a polycrystal 7.39 km/s lengthwise and 3.69 in shear, from a bulk modulus of 182 GPa, a shear modulus of 68.1 GPa and a density of 5.00 g/cm³. Its acoustic impedance is 37.0 MRayl.", "The three waves' speeds in km/s are 6.98, 4.20 and 4.20 along a. Over all directions they range from 3.04 to 7.75.", "Debye temperature: 524 K, from a mean speed of 4.11 km/s, which is over the single crystal's directions and weights the slowest waves most.", "Cahill's model gives 1.20 W/(m K) at 300 K for the conductivity that its lattice would have as a glass, which is roughly the least that it could have.", "In rev-vdW-DF2 it is a metal, whose electrons carry and scatter heat, so Slack's estimate is left out."]}, "run_times": {"this_calculation": ["The learned potential PET-OMat, finite-difference Hessian to precondition DFT's relaxation, 2 runs (3 atoms): 8 s each on 4 vCPUs (AMD EPYC).", "VASP, rev-vdW-DF2 relaxation in a fixed cell for the elastic constants, 2 runs (3 atoms, 20×20×20 k-mesh, 3 steps): 3.1 to 4.2 min each on 16 vCPUs.", "Together these used 2.0 vCPU-hours."]}}